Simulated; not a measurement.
{"material": "amorphous Si₀.₈Al₀.₂O₀.₇₆N₀.₇₆ on Si₃Ge", "family": "amorphous insulators on silicon, germanium and other cubic channels", "design": {"channel": "Si3Ge", "host": "Si", "guest": "Al", "share": 0.2, "nitrogen": 0.5}, "what": "one periodic stack of amorphous Si₀.₈Al₀.₂O₀.₇₆N₀.₇₆ and Si₃Ge(001), with two interfaces", "formula": "Al12Ge24N52O52Si112", "method": "A stack is periodic, with two abrupt interfaces on Si₃Ge(001), and has no native oxide, interlayer, hydrogen or fixed charge. The insulator has just enough extra anions to take the electrons of the faces' cut bonds. The channel is an unstrained, ordered cell of eight atoms, and not a random alloy. The insulator was melted and quenched between the faces by the learned potential PET-MAD, with every mass set to 25 u, under restraints that keep the channel whole, its back bonds free of anions, the anions apart and the film unpolarised. Then r²SCAN relaxed it for up to about eight steps at one k-point, with the channel's inner planes held, and lined up the two sides by the potentials at their atoms. The insulator's edges are medians over 5 cells of the glass alone, which PET-MAD quenched and r²SCAN relaxed. They are from PBE0 with 1/ε∞ of exact exchange, in one snapshot of PET-MAD's zero-point and 300 K vibrations. The channel's edges are HSE06's at r²SCAN's lattice, with the valence edge raised as spin–orbit coupling raises r²SCAN's. The code is our DFT code, but for the channel's lattice and spin–orbit shift and the glass's ε∞, which are VASP's.", "check_against_measurements": {"summary": "This method failed its check, against internal photoemission from one group on 12 channels and photoemission from seven groups on silicon. Between channels, a change in the insulator's conduction edge over the channel's valence edge was 0.68 eV off (root mean square), where 0.5 was allowed and predicting no change gives 0.70. A change of insulator was 0.69 eV off for electrons, against 0.64, and 0.87 for holes, against 0.92. Without silica, both were about twice as far off as predicting no change. Against internal photoemission, the conduction edges of insulators other than silica lay 0.5 eV too low on silicon, on average, and 0.5 eV too high on germanium. Barriers for holes were 0.7 eV too high on average, and Al₂O₃'s and HfO₂'s on silicon 0.9 to 2.3 eV too high. Nine of the alloy channels weren't compared, SiGe among them. The channel's gap, which the barrier for electrons subtracts, is unchecked, as are the density, the permittivity and the bonds.", "properties": {}}, "caveats": ["The potential feels no long-range field, and it sets where the ions near the interface end up, and so the interface's dipole. Melting eight pairs again in r²SCAN moved their mean barriers by up to 0.7 eV, and the standard errors leave that out.", "A stack has a gap if r²SCAN gives it over 0.3 eV at its one k-point. The others are averaged in, and the mean is unsound if they are the majority.", "By our own rule, a cell is partly crystallised if its cations' strongest Bragg peak is over half a perfect crystal's. Glassy ones have 0.15 to 0.4 of it, and some lie between.", "The hybrid's gaps of these glasses can miss those of real films by about 2 eV either way. Silica's is 9.9 eV against a measured 8.9 (Afanas'ev and Stesmans, 2000)."], "against_photoemission": "This very pair wasn't compared. In the check's Si₀.₅₇Hf₀.₄₃O₁.₂₆N₀.₄₉ on Si, the insulator's conduction edge over the channel's valence edge is 0.38 eV above one group's measured value, and the barrier for holes is 0.60 eV above one group's measured value. Nitrogen moves the valence edge, and this design may miss by another amount.", "this_stack": {"electron_barrier_ev": null, "hole_barrier_ev": null, "r2scan_gap_at_one_k_point_ev": 0.207}, "mean_of_all_stacks": {"electron_barrier_ev": null, "hole_barrier_ev": null, "percent_with_a_gap": 0.0}, "partly_crystallised": false, "strongest_bragg_peak_of_the_cations": 0.194, "mean_atom_of_the_channel_faces": {"bonds_to_insulator_anions": 1.875, "bonds_to_insulator_cations": 0.25, "bonds_along_the_face": 0.0, "share_with_under_four_bonds": 0.125}, "largest_force_left_ev_angstrom": 0.055, "quench_ps": 13.8, "structure_from_learned_potential": {"lattice_angstrom": [[10.99, 0.0, 0.0], [0.0, 10.99, 0.0], [0.0, 0.0, 33.424]], "sites_fractional": [["Si", 0.0043, 0.0045, 0.4102], ["Si", 0.3276, 0.3042, 0.4156], ["Si", 0.0324, 0.5496, 0.411], ["Si", 0.2491, 0.7245, 0.4162], ["Si", 0.5134, 0.0248, 0.4181], ["Si", 0.7208, 0.2256, 0.4123], ["Si", 0.5062, 0.5074, 0.4154], ["Si", 0.7085, 0.6955, 0.4092], ["Ge", 0.1212, 0.3731, 0.377], ["Si", 0.3871, 0.1357, 0.3721], ["Ge", 0.1331, 0.8679, 0.3742], ["Si", 0.3802, 0.6225, 0.3715], ["Ge", 0.6196, 0.3731, 0.3716], ["Si", 0.8674, 0.1216, 0.3712], ["Ge", 0.616, 0.8712, 0.3769], ["Si", 0.8794, 0.6316, 0.3693], ["Si", 0.9973, 0.2479, 0.3309], ["Ge", 0.2518, 0.0049, 0.3316], ["Si", 0.0028, 0.7561, 0.3291], ["Ge", 0.2521, 0.4986, 0.3305], ["Si", 0.5032, 0.2514, 0.3277], ["Ge", 0.7454, 0.994, 0.3303], ["Si", 0.4976, 0.7487, 0.33], ["Ge", 0.7509, 0.4985, 0.3299], ["Si", 0.1236, 0.1264, 0.2877], ["Si", 0.3764, 0.3736, 0.2877], ["Si", 0.1236, 0.6264, 0.2877], ["Si", 0.3764, 0.8736, 0.2877], ["Si", 0.6236, 0.1264, 0.2877], ["Si", 0.8764, 0.3736, 0.2877], ["Si", 0.6236, 0.6264, 0.2877], ["Si", 0.8764, 0.8736, 0.2877], ["Si", 0.9986, 0.0014, 0.2475], ["Si", 0.2514, 0.2486, 0.2475], ["Si", 0.9986, 0.5014, 0.2475], ["Si", 0.2514, 0.7486, 0.2475], ["Si", 0.4986, 0.0014, 0.2475], ["Si", 0.7514, 0.2486, 0.2475], ["Si", 0.4986, 0.5014, 0.2475], ["Si", 0.7514, 0.7486, 0.2475], ["Ge", 0.1236, 0.3736, 0.2064], ["Si", 0.3764, 0.1264, 0.2064], ["Ge", 0.1236, 0.8736, 0.2064], ["Si", 0.3764, 0.6264, 0.2064], ["Ge", 0.6236, 0.3736, 0.2064], ["Si", 0.8764, 0.1264, 0.2064], ["Ge", 0.6236, 0.8736, 0.2064], ["Si", 0.8764, 0.6264, 0.2064], ["Si", 0.9986, 0.2486, 0.1644], ["Ge", 0.2514, 0.0014, 0.1644], ["Si", 0.9986, 0.7486, 0.1644], ["Ge", 0.2514, 0.5014, 0.1644], ["Si", 0.4986, 0.2486, 0.1644], ["Ge", 0.7514, 0.0014, 0.1644], ["Si", 0.4986, 0.7486, 0.1644], ["Ge", 0.7514, 0.5014, 0.1644], ["Si", 0.1236, 0.1264, 0.1233], ["Si", 0.3764, 0.3736, 0.1233], ["Si", 0.1236, 0.6264, 0.1233], ["Si", 0.3764, 0.8736, 0.1233], ["Si", 0.6236, 0.1264, 0.1233], ["Si", 0.8764, 0.3736, 0.1233], ["Si", 0.6236, 0.6264, 0.1233], ["Si", 0.8764, 0.8736, 0.1233], ["Si", 0.9986, 0.0034, 0.082], ["Si", 0.2485, 0.2498, 0.0831], ["Si", 0.9936, 0.5045, 0.0838], ["Si", 0.258, 0.7432, 0.0844], ["Si", 0.4962, 0.0041, 0.083], ["Si", 0.7632, 0.2405, 0.0845], ["Si", 0.5033, 0.5012, 0.0826], ["Si", 0.7486, 0.7504, 0.081], ["Ge", 0.1049, 0.3626, 0.0451], ["Si", 0.3861, 0.144, 0.0412], ["Ge", 0.1264, 0.8688, 0.0454], ["Si", 0.3869, 0.6316, 0.0407], ["Ge", 0.6361, 0.367, 0.0473], ["Si", 0.8821, 0.1263, 0.0379], ["Ge", 0.6145, 0.8753, 0.0416], ["Si", 0.8835, 0.6339, 0.0399], ["Si", 0.9834, 0.2662, 0.9916], ["Ge", 0.2783, 0.984, 0.011], ["Si", 0.0447, 0.7206, 0.0006], ["Ge", 0.2398, 0.4969, 0.0117], ["Si", 0.5479, 0.2309, 0.0016], ["Ge", 0.7448, 0.0006, 0.9994], ["Si", 0.4687, 0.7879, 0.9956], ["Ge", 0.7745, 0.4786, 0.0041], ["N", 0.4567, 0.9965, 0.4668], ["O", 0.522, 0.8646, 0.8495], ["N", 0.6384, 0.7179, 0.6873], ["N", 0.429, 0.0326, 0.8952], ["O", 0.978, 0.7975, 0.6997], ["O", 0.88, 0.7402, 0.4759], ["N", 0.7646, 0.939, 0.6728], ["N", 0.1857, 0.8716, 0.5845], ["O", 0.4589, 0.0134, 0.7842], ["N", 0.7201, 0.5185, 0.9534], ["N", 0.3822, 0.2245, 0.7534], ["Si", 0.1821, 0.8856, 0.7849], ["Al", 0.0821, 0.3864, 0.7827], ["Si", 0.1212, 0.9646, 0.541], ["O", 0.9278, 0.2804, 0.5539], ["N", 0.0761, 0.2292, 0.9517], ["Si", 0.8687, 0.6295, 0.5939], ["Si", 0.3822, 0.379, 0.7603], ["Si", 0.0596, 0.3823, 0.6275], ["Si", 0.6554, 0.8706, 0.6995], ["O", 0.7511, 0.7346, 0.9094], ["N", 0.1903, 0.7803, 0.6536], ["N", 0.2382, 0.9002, 0.5132], ["O", 0.6483, 0.3106, 0.6451], ["O", 0.0822, 0.3991, 0.7263], ["Si", 0.6178, 0.5079, 0.7989], ["N", 0.1074, 0.3555, 0.846], ["O", 0.155, 0.9978, 0.935], ["O", 0.0046, 0.6709, 0.6112], ["Si", 0.5623, 0.2531, 0.5493], ["O", 0.0602, 0.9019, 0.8109], ["N", 0.1198, 0.5972, 0.7038], ["N", 0.6584, 0.918, 0.5774], ["Si", 0.7675, 0.1129, 0.8357], ["Si", 0.5701, 0.9956, 0.8711], ["N", 0.6692, 0.3546, 0.5662], ["N", 0.3359, 0.2009, 0.8327], ["Si", 0.078, 0.8615, 0.9195], ["N", 0.434, 0.8126, 0.5369], ["Si", 0.0662, 0.4865, 0.8759], ["N", 0.0632, 0.098, 0.8667], ["Si", 0.8946, 0.3772, 0.4695], ["Al", 0.7242, 0.6287, 0.7219], ["Si", 0.1617, 0.516, 0.5465], ["O", 0.1884, 0.4, 0.6535], ["O", 0.6099, 0.5301, 0.6333], ["N", 0.1195, 0.6131, 0.8563], ["O", 0.5332, 0.7397, 0.61], ["N", 0.233, 0.3905, 0.5256], ["Si", 0.8088, 0.374, 0.8561], ["O", 0.2618, 0.4077, 0.7901], ["Si", 0.9864, 0.5047, 0.7037], ["Si", 0.2155, 0.7239, 0.8591], ["Si", 0.904, 0.8772, 0.4903], ["N", 0.6152, 0.1343, 0.4345], ["O", 0.2278, 0.0333, 0.7737], ["Al", 0.7325, 0.9913, 0.6224], ["Al", 0.57, 0.3767, 0.9217], ["O", 0.6314, 0.1208, 0.986], ["O", 0.0359, 0.7855, 0.9579], ["O", 0.3391, 0.7827, 0.4523], ["N", 0.7023, 0.6094, 0.7739], ["Si", 0.9634, 0.1597, 0.5828], ["O", 0.1372, 0.6096, 0.9928], ["N", 0.7429, 0.4259, 0.8131], ["O", 0.3768, 0.6793, 0.8596], ["N", 0.2285, 0.6513, 0.5693], ["O", 0.7749, 0.7016, 0.6234], ["Si", 0.0205, 0.2175, 0.8356], ["N", 0.0167, 0.2329, 0.6261], ["Si", 0.3552, 0.1186, 0.7889], ["N", 0.2561, 0.2212, 0.9085], ["O", 0.3766, 0.9506, 0.6362], ["N", 0.6372, 0.1286, 0.5313], ["Si", 0.3442, 0.3444, 0.4909], ["Al", 0.9114, 0.6099, 0.5056], ["N", 0.829, 0.4761, 0.5972], ["Si", 0.3899, 0.1791, 0.8836], ["O", 0.7877, 0.9505, 0.5084], ["N", 0.2714, 0.8147, 0.8186], ["Si", 0.3331, 0.2435, 0.7048], ["O", 0.7894, 0.2979, 0.4484], ["O", 0.507, 0.4386, 0.7746], ["O", 0.5375, 0.7251, 0.9594], ["N", 0.8819, 0.3726, 0.9738], ["N", 0.3648, 0.8896, 0.9759], ["N", 0.4269, 0.1799, 0.6707], ["O", 0.9362, 0.498, 0.4445], ["N", 0.4672, 0.2716, 0.5098], ["N", 0.6206, 0.1128, 0.8434], ["Si", 0.4228, 0.7933, 0.8238], ["N", 0.0869, 0.1131, 0.5516], ["Si", 0.7356, 0.0224, 0.5468], ["Al", 0.9114, 0.9397, 0.6968], ["Al", 0.0959, 0.2709, 0.5251], ["O", 0.523, 0.3298, 0.9681], ["O", 0.8525, 0.6763, 0.5499], ["Al", 0.323, 0.9273, 0.9223], ["O", 0.4822, 0.2361, 0.5917], ["N", 0.5091, 0.9399, 0.705], ["N", 0.8365, 0.0682, 0.5866], ["O", 0.1778, 0.8215, 0.7403], ["N", 0.8653, 0.2365, 0.8452], ["N", 0.8245, 0.919, 0.9637], ["Si", 0.7985, 0.8736, 0.9163], ["Si", 0.5246, 0.9103, 0.7566], ["O", 0.1342, 0.4524, 0.9183], ["O", 0.1535, 0.0297, 0.6437], ["N", 0.9503, 0.8871, 0.8919], ["N", 0.1413, 0.6309, 0.4314], ["Si", 0.232, 0.9177, 0.6324], ["N", 0.9107, 0.4598, 0.8858], ["Si", 0.139, 0.7244, 0.6063], ["N", 0.8404, 0.4548, 0.5091], ["O", 0.474, 0.7844, 0.7777], ["Al", 0.0742, 0.1397, 0.6681], ["O", 0.6836, 0.9548, 0.8995], ["O", 0.0913, 0.4456, 0.585], ["Si", 0.1943, 0.3336, 0.9389], ["O", 0.5485, 0.5648, 0.8363], ["O", 0.1053, 0.1076, 0.4229], ["Si", 0.1197, 0.2419, 0.4411], ["N", 0.2135, 0.8165, 0.8995], ["O", 0.2818, 0.3902, 0.9729], ["Si", 0.8176, 0.3909, 0.5527], ["Si", 0.4419, 0.546, 0.8679], ["Al", 0.5452, 0.1349, 0.4851], ["O", 0.1939, 0.1898, 0.7044], ["N", 0.2642, 0.2441, 0.4596], ["Si", 0.6876, 0.4204, 0.6122], ["Al", 0.6414, 0.647, 0.9315], ["Si", 0.6381, 0.674, 0.6382], ["N", 0.4044, 0.4159, 0.4439], ["N", 0.335, 0.4054, 0.7123], ["O", 0.0035, 0.8874, 0.527], ["O", 0.9473, 0.9553, 0.4518], ["N", 0.9934, 0.0697, 0.7097], ["O", 0.0627, 0.5759, 0.5183], ["Si", 0.5445, 0.8259, 0.571], ["N", 0.8525, 0.5244, 0.7253], ["N", 0.8515, 0.9991, 0.8233], ["Si", 0.1187, 0.7536, 0.6998], ["O", 0.5182, 0.5333, 0.9093], ["N", 0.0204, 0.2863, 0.4763], ["O", 0.4876, 0.2834, 0.8911], ["Si", 0.8284, 0.4339, 0.9291], ["O", 0.9687, 0.4951, 0.793], ["Si", 0.2623, 0.3411, 0.8367], ["Si", 0.5375, 0.2182, 0.6355], ["Si", 0.2002, 0.4629, 0.6972], ["Si", 0.1249, 0.1314, 0.913], ["Si", 0.8309, 0.5118, 0.7777], ["Si", 0.4645, 0.026, 0.6663], ["Si", 0.9759, 0.9664, 0.8474], ["Al", 0.0969, 0.1241, 0.7467], ["O", 0.3407, 0.4434, 0.861], ["O", 0.9684, 0.4543, 0.6589], ["O", 0.5878, 0.0722, 0.639], ["N", 0.6146, 0.6039, 0.4324], ["O", 0.6711, 0.8825, 0.7491], ["N", 0.0586, 0.2224, 0.7866], ["Si", 0.2807, 0.7903, 0.5491], ["O", 0.7212, 0.3589, 0.8984], ["Si", 0.37, 0.8861, 0.4856]]}, "structure_after_r2scan": {"lattice_angstrom": [[10.99, 0.0, 0.0], [0.0, 10.99, 0.0], [0.0, 0.0, 33.424]], "sites_fractional": [["Si", 0.9998, 0.0072, 0.4083], ["Si", 0.3231, 0.301, 0.4135], ["Si", 0.0292, 0.5503, 0.4097], ["Si", 0.245, 0.7284, 0.4139], ["Si", 0.5119, 0.027, 0.4158], ["Si", 0.7198, 0.2267, 0.4094], ["Si", 0.5035, 0.5078, 0.4123], ["Si", 0.7069, 0.6955, 0.4071], ["Ge", 0.1172, 0.3731, 0.3766], ["Si", 0.3854, 0.1359, 0.3705], ["Ge", 0.1298, 0.8716, 0.3735], ["Si", 0.3782, 0.6264, 0.371], ["Ge", 0.6185, 0.3733, 0.37], ["Si", 0.8646, 0.1219, 0.3696], ["Ge", 0.6134, 0.8713, 0.3762], ["Si", 0.8782, 0.6329, 0.3684], ["Si", 0.9967, 0.2474, 0.3301], ["Ge", 0.2509, 0.0054, 0.3306], ["Si", 0.0024, 0.7565, 0.3284], ["Ge", 0.2524, 0.4998, 0.3303], ["Si", 0.5028, 0.2509, 0.3266], ["Ge", 0.7434, 0.9927, 0.3294], ["Si", 0.4967, 0.7485, 0.3291], ["Ge", 0.7513, 0.4995, 0.3289], ["Si", 0.1236, 0.1264, 0.2877], ["Si", 0.3764, 0.3736, 0.2877], ["Si", 0.1236, 0.6264, 0.2877], ["Si", 0.3764, 0.8736, 0.2877], ["Si", 0.6236, 0.1264, 0.2877], ["Si", 0.8764, 0.3736, 0.2877], ["Si", 0.6236, 0.6264, 0.2877], ["Si", 0.8764, 0.8736, 0.2877], ["Si", 0.9986, 0.0014, 0.2475], ["Si", 0.2514, 0.2486, 0.2475], ["Si", 0.9986, 0.5014, 0.2475], ["Si", 0.2514, 0.7486, 0.2475], ["Si", 0.4986, 0.0014, 0.2475], ["Si", 0.7514, 0.2486, 0.2475], ["Si", 0.4986, 0.5014, 0.2475], ["Si", 0.7514, 0.7486, 0.2475], ["Ge", 0.1236, 0.3736, 0.2064], ["Si", 0.3764, 0.1264, 0.2064], ["Ge", 0.1236, 0.8736, 0.2064], ["Si", 0.3764, 0.6264, 0.2064], ["Ge", 0.6236, 0.3736, 0.2064], ["Si", 0.8764, 0.1264, 0.2064], ["Ge", 0.6236, 0.8736, 0.2064], ["Si", 0.8764, 0.6264, 0.2064], ["Si", 0.9986, 0.2486, 0.1644], ["Ge", 0.2514, 0.0014, 0.1644], ["Si", 0.9986, 0.7486, 0.1644], ["Ge", 0.2514, 0.5014, 0.1644], ["Si", 0.4986, 0.2486, 0.1644], ["Ge", 0.7514, 0.0014, 0.1644], ["Si", 0.4986, 0.7486, 0.1644], ["Ge", 0.7514, 0.5014, 0.1644], ["Si", 0.1236, 0.1264, 0.1233], ["Si", 0.3764, 0.3736, 0.1233], ["Si", 0.1236, 0.6264, 0.1233], ["Si", 0.3764, 0.8736, 0.1233], ["Si", 0.6236, 0.1264, 0.1233], ["Si", 0.8764, 0.3736, 0.1233], ["Si", 0.6236, 0.6264, 0.1233], ["Si", 0.8764, 0.8736, 0.1233], ["Si", 0.998, 0.0031, 0.082], ["Si", 0.2486, 0.2487, 0.0827], ["Si", 0.9948, 0.5027, 0.0834], ["Si", 0.2577, 0.7438, 0.0835], ["Si", 0.4985, 0.0002, 0.0825], ["Si", 0.7613, 0.2426, 0.0839], ["Si", 0.5021, 0.5019, 0.0822], ["Si", 0.7477, 0.7501, 0.0805], ["Ge", 0.1043, 0.3603, 0.0435], ["Si", 0.3859, 0.1405, 0.0406], ["Ge", 0.1209, 0.8666, 0.0439], ["Si", 0.3838, 0.6292, 0.039], ["Ge", 0.6325, 0.3675, 0.0459], ["Si", 0.8798, 0.1246, 0.0372], ["Ge", 0.6138, 0.8726, 0.0389], ["Si", 0.8821, 0.6309, 0.0391], ["Si", 0.9795, 0.264, 0.9909], ["Ge", 0.2803, 0.9762, 0.0123], ["Si", 0.0424, 0.7165, 0.9994], ["Ge", 0.2362, 0.4962, 0.0098], ["Si", 0.5459, 0.2291, 0.0005], ["Ge", 0.7433, 0.0022, 0.998], ["Si", 0.4647, 0.7822, 0.9936], ["Ge", 0.7724, 0.4767, 0.0031], ["N", 0.4529, 0.9998, 0.4643], ["O", 0.5141, 0.8578, 0.8462], ["N", 0.6285, 0.716, 0.6843], ["N", 0.4193, 0.0258, 0.8922], ["O", 0.968, 0.7916, 0.6976], ["O", 0.8751, 0.7418, 0.4734], ["N", 0.7557, 0.9361, 0.6706], ["N", 0.1774, 0.8739, 0.5821], ["O", 0.4504, 0.0085, 0.7815], ["N", 0.7151, 0.5155, 0.952], ["N", 0.3743, 0.2194, 0.7509], ["Si", 0.1744, 0.8809, 0.7831], ["Al", 0.0723, 0.3824, 0.7817], ["Si", 0.1147, 0.9685, 0.5384], ["O", 0.9191, 0.2817, 0.5519], ["N", 0.0711, 0.2272, 0.9501], ["Si", 0.8598, 0.6302, 0.5908], ["Si", 0.3733, 0.3732, 0.7591], ["Si", 0.0539, 0.3814, 0.6257], ["Si", 0.6458, 0.8681, 0.6971], ["O", 0.7456, 0.732, 0.9081], ["N", 0.1788, 0.7825, 0.651], ["N", 0.2337, 0.9072, 0.5113], ["O", 0.6386, 0.3093, 0.6427], ["O", 0.0739, 0.3982, 0.7246], ["Si", 0.6065, 0.5063, 0.7969], ["N", 0.0965, 0.3525, 0.8428], ["O", 0.1463, 0.9952, 0.9329], ["O", 0.9957, 0.674, 0.6078], ["Si", 0.5555, 0.2527, 0.5472], ["O", 0.0531, 0.8998, 0.8087], ["N", 0.1138, 0.5955, 0.701], ["N", 0.6509, 0.9197, 0.5748], ["Si", 0.7584, 0.1082, 0.8344], ["Si", 0.5606, 0.9888, 0.8684], ["N", 0.6615, 0.3545, 0.5643], ["N", 0.327, 0.1959, 0.8302], ["Si", 0.0685, 0.8591, 0.9182], ["N", 0.4267, 0.8142, 0.534], ["Si", 0.0572, 0.4831, 0.8738], ["N", 0.0531, 0.096, 0.8649], ["Si", 0.8906, 0.3797, 0.4677], ["Al", 0.7143, 0.6246, 0.7186], ["Si", 0.1566, 0.5176, 0.5446], ["O", 0.1825, 0.3971, 0.6517], ["O", 0.6012, 0.5294, 0.6306], ["N", 0.1106, 0.6083, 0.853], ["O", 0.5258, 0.7393, 0.6069], ["N", 0.229, 0.3943, 0.523], ["Si", 0.7993, 0.3712, 0.855], ["O", 0.253, 0.4017, 0.7884], ["Si", 0.9797, 0.5041, 0.7017], ["Si", 0.2057, 0.7195, 0.8578], ["Si", 0.8986, 0.8784, 0.4881], ["N", 0.6138, 0.136, 0.432], ["O", 0.2209, 0.0283, 0.7713], ["Al", 0.7256, 0.9906, 0.6202], ["Al", 0.5613, 0.369, 0.9194], ["O", 0.6311, 0.1218, 0.9837], ["O", 0.0265, 0.7832, 0.9566], ["O", 0.3331, 0.7856, 0.4508], ["N", 0.6904, 0.604, 0.7703], ["Si", 0.956, 0.1615, 0.5806], ["O", 0.1347, 0.6072, 0.9886], ["N", 0.7321, 0.4284, 0.8127], ["O", 0.3659, 0.6766, 0.8596], ["N", 0.2213, 0.6548, 0.5668], ["O", 0.7654, 0.7022, 0.62], ["Si", 0.0091, 0.2128, 0.8331], ["N", 0.009, 0.2328, 0.624], ["Si", 0.3476, 0.1143, 0.7868], ["N", 0.2472, 0.2197, 0.905], ["O", 0.3708, 0.9471, 0.6333], ["N", 0.6326, 0.1304, 0.5287], ["Si", 0.3404, 0.3471, 0.488], ["Al", 0.9052, 0.6089, 0.502], ["N", 0.8201, 0.4773, 0.595], ["Si", 0.3819, 0.1731, 0.8812], ["O", 0.7816, 0.951, 0.506], ["N", 0.2632, 0.8055, 0.8158], ["Si", 0.3242, 0.2411, 0.7028], ["O", 0.7892, 0.3028, 0.4444], ["O", 0.4999, 0.4309, 0.7725], ["O", 0.5271, 0.7213, 0.9554], ["N", 0.8771, 0.3688, 0.9722], ["N", 0.3597, 0.8855, 0.9744], ["N", 0.4167, 0.1777, 0.668], ["O", 0.9342, 0.5054, 0.4453], ["N", 0.4636, 0.2742, 0.5073], ["N", 0.6108, 0.1039, 0.8394], ["Si", 0.4145, 0.7849, 0.8215], ["N", 0.0795, 0.1167, 0.5491], ["Si", 0.7295, 0.023, 0.5444], ["Al", 0.9018, 0.9343, 0.6955], ["Al", 0.0933, 0.2739, 0.5231], ["O", 0.516, 0.3229, 0.9655], ["O", 0.8432, 0.6746, 0.5466], ["Al", 0.3138, 0.9222, 0.9215], ["O", 0.4744, 0.2332, 0.5893], ["N", 0.4997, 0.9368, 0.7027], ["N", 0.8302, 0.0679, 0.5843], ["O", 0.1692, 0.8201, 0.7378], ["N", 0.8536, 0.2341, 0.842], ["N", 0.8211, 0.9293, 0.9596], ["Si", 0.7916, 0.872, 0.9146], ["Si", 0.515, 0.9047, 0.7544], ["O", 0.1275, 0.448, 0.9153], ["O", 0.1526, 0.0352, 0.6405], ["N", 0.9428, 0.8824, 0.8892], ["N", 0.1388, 0.6328, 0.4287], ["Si", 0.2249, 0.9185, 0.6301], ["N", 0.9025, 0.4546, 0.8841], ["Si", 0.1305, 0.7266, 0.6036], ["N", 0.8317, 0.4546, 0.507], ["O", 0.4642, 0.7784, 0.7749], ["Al", 0.067, 0.1382, 0.6659], ["O", 0.6759, 0.9489, 0.8956], ["O", 0.0865, 0.4452, 0.5832], ["Si", 0.188, 0.3314, 0.9371], ["O", 0.529, 0.5703, 0.8313], ["O", 0.1009, 0.1096, 0.4216], ["Si", 0.1155, 0.2441, 0.4397], ["N", 0.203, 0.8138, 0.8974], ["O", 0.2768, 0.3909, 0.9697], ["Si", 0.8095, 0.3916, 0.5507], ["Si", 0.4322, 0.5428, 0.8661], ["Al", 0.542, 0.1376, 0.4823], ["O", 0.1852, 0.1878, 0.7026], ["N", 0.2593, 0.2446, 0.4583], ["Si", 0.6798, 0.4198, 0.6103], ["Al", 0.6368, 0.6433, 0.9302], ["Si", 0.6294, 0.6734, 0.6353], ["N", 0.3997, 0.4146, 0.4406], ["N", 0.3275, 0.4024, 0.7108], ["O", 0.998, 0.8895, 0.5248], ["O", 0.9427, 0.957, 0.4499], ["N", 0.9876, 0.0632, 0.7067], ["O", 0.0555, 0.5763, 0.517], ["Si", 0.5373, 0.8271, 0.5682], ["N", 0.8451, 0.5239, 0.723], ["N", 0.8472, 0.9997, 0.8201], ["Si", 0.1103, 0.7513, 0.6977], ["O", 0.5161, 0.526, 0.9054], ["N", 0.016, 0.2892, 0.4747], ["O", 0.4812, 0.2768, 0.8875], ["Si", 0.8216, 0.429, 0.9283], ["O", 0.9572, 0.49, 0.7906], ["Si", 0.2525, 0.3349, 0.8359], ["Si", 0.5283, 0.2162, 0.6333], ["Si", 0.1929, 0.46, 0.6957], ["Si", 0.116, 0.1293, 0.9115], ["Si", 0.8198, 0.5094, 0.7757], ["Si", 0.4558, 0.0239, 0.6642], ["Si", 0.9685, 0.9633, 0.8457], ["Al", 0.0879, 0.1185, 0.7448], ["O", 0.3323, 0.4396, 0.8587], ["O", 0.9625, 0.455, 0.6566], ["O", 0.5795, 0.0704, 0.6369], ["N", 0.6159, 0.6, 0.4292], ["O", 0.6617, 0.8773, 0.7466], ["N", 0.0479, 0.2178, 0.7841], ["Si", 0.2735, 0.7939, 0.5466], ["O", 0.7137, 0.3533, 0.8971], ["Si", 0.365, 0.8906, 0.4832]]}, "definitions": "The barrier for holes is the channel's valence edge less the insulator's, and that for electrons is the insulator's conduction edge less the channel's. By our own rule, the glass's valence edge passes over one filled level for every 20 anions, which in oxides usually puts it 0.2 to 0.7 eV under the highest, and with nitrogen can put it further. Its conduction edge passes over up to as many empty levels that are spread over fewer than ten atoms.", "notes_on_the_results": {"why_null": "Most of this design's stacks have no gap, so charge can cross their interfaces and pin the line-up. The mean barriers are left null, as are those of each stack with no gap."}, "run_times": ["r²SCAN and HSE06 on the channel's crystal in our DFT code (8 atoms): 120 s on 16 vCPUs (Intel Xeon).", "melt, quench and vibrations of the glass with PET-MAD, 6 runs (126 atoms): 1,090 to 1,171 s each on 4 vCPUs (Intel Xeon).", "r²SCAN relaxation of the glass in our DFT code, 5 runs (126 atoms): 115 to 308 s each on 16 vCPUs (AMD EPYC, Intel Xeon).", "levels of the glass in our DFT code, once with HSE06 and twice with dielectric-dependent PBE0, 5 runs (126 atoms): 149 to 231 s each on 16 vCPUs (AMD EPYC).", "r²SCAN relaxation of the glass in our DFT code, with no result: 765 s on 16 vCPUs (Intel Xeon).", "melt and quench of the insulator on the channel with PET-MAD, 10 runs (252 atoms): 1,099 to 1,524 s each on 16 vCPUs (AMD EPYC).", "r²SCAN relaxation of the stack in our DFT code, 10 runs (252 atoms): 132 to 512 s each on 16 vCPUs (AMD EPYC, Intel Xeon)."]}